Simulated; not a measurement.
{"formula": "Ca2Ag4GaAl3", "space_group": "P-4m2", "property": "Bader charges", "method": {"name": "r²SCAN, with Bader's analysis of the density", "program": "our DFT code", "known_error": "In our tests on over 100 crystals, our DFT code's and VASP's mean charges of an element differed by 0.01 e in the median, and by about 0.3 e at most, in perchlorates, where our DFT code's match a calculation with all the electrons."}, "notes": ["Sites are numbered by element in the order of the structure's list, and are given only where an element's atoms differ by 0.05 e or more.", "A Bader charge is not an oxidation state: in a salt it's usually smaller, and in an alloy it also counts how the atoms share the space.", "Our own script averages the atoms' charges, and gives any maximum of the density on a bond between two like atoms of a non-metal or metalloid to those atoms.", "Electrons between the atoms, as in an electride, count as an atom's unless the density has a maximum there."], "values": {"mean_charges_e": {"Ca": 1.42, "Ag": -1.43, "Ga": -0.1, "Al": 0.99}, "charges_of_unlike_sites_e": {"Ag1": -1.26, "Ag2": -1.27, "Ag3": -1.59}, "mean_basin_volumes_Å3": {"Ca": 14.9, "Ag": 28.4, "Ga": 20.1, "Al": 14.3}}, "structure": {"cell": {"a": 4.326, "c": 11.011}, "sites": [["Ca", "2g", 0, 0.5, 0.2534], ["Ag", "1a", 0, 0, 0], ["Ag", "1b", 0.5, 0.5, 0], ["Ag", "2g", 0, 0.5, 0.6374], ["Ga", "1c", 0.5, 0.5, 0.5], ["Al", "1d", 0, 0, 0.5], ["Al", "2g", 0, 0.5, 0.8683]], "relaxed_in": "r²SCAN", "starting_structure": "a calculated one from the Alexandria database"}, "ground_state": {"method": "r²SCAN", "program": "our DFT code", "energy_above_hull_meV_per_atom": 86, "magnetic_order": "none"}, "run_times": {"this_property": ["Our DFT code, r²SCAN single point with Bader charges (10 atoms, 384 k-points): 32 s on 4 vCPUs (AMD EPYC)."]}}